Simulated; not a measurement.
{"formula": "TbMnO3", "space_group": "Pnma", "property": "the optical frequencies, with the atoms that move in each", "method": {"name": "lattice dynamics at Γ, starting from the crystal as relaxed in r²SCAN0", "program": "our DFT code", "run_in": "r²SCAN0", "as_run": ["Our DFT code calculated the vibrations at Γ from displacements in r²SCAN0, for the relaxed crystal, in its magnetic order. The force constants come from a coarser k-mesh than usual, on which soft polar vibrations come out too soft."], "in_general": "The harmonic frequencies at the zone centre of the primitive cell are calculated in the ground state's own method and magnetic order, for a metal or an insulator. They leave out the longitudinal shift, anharmonicity and the rest of the zone, so they can't show that a crystal is stable. Against 15 or more crystals' measurements, r²SCAN's and HSE06's highest frequency was typically 2 or 3% off, more if soft. Our DFT code gives the force constants, or VASP the forces on displaced atoms, from which our own scripts take them. The scripts impose the crystal's symmetry and the acoustic sum rule, and find the modes.", "caveats": ["Our PAW files hold the 4f electrons of Tb in the core, as those of a trivalent ion, so its 4f moments and levels are left out unless a method treats that shell by name."]}, "notes": ["Our DFT code calculated the vibrations at Γ from displacements in r²SCAN0, for the relaxed crystal, in its magnetic order. The force constants come from a coarser k-mesh than usual, on which soft polar vibrations come out too soft."], "structure": {"cell": {"a": 5.829, "b": 7.334, "c": 5.259}, "sites": [["Tb", "4c", 0.0838, 0.25, 0.4826], ["Mn", "4a", 0, 0, 0], ["O", "4c", 0.4656, 0.25, 0.6087], ["O", "8d", 0.1719, 0.5525, 0.7045]], "relaxed_in": "r²SCAN0", "starting_structure": "a measured one from the Crystallography Open Database"}, "values": {"lowest_optical_vibration_at_Γ_in_cm⁻¹": 89, "highest_vibration_at_Γ_without_the_longitudinal_shift_in_cm⁻¹": 700}, "notes_on_the_results": {"notes": ["Optical vibrations at Γ in cm⁻¹, each with the element that has the largest share of its kinetic energy: 89 (84% Tb), 101 (77% Tb), 119 (97% Tb), 119 (98% Tb), 122 (75% Tb), 142 (98% Tb), 146 (95% Tb), 167 (94% Tb), 173 (99% Tb), 173 (39% Mn), 179 (56% Mn), 190 (36% Mn), 191 (75% Mn), 207 (78% Mn), 213 (53% Mn), 234 (68% Mn), 269 (47% Mn), 273 (65% Mn), 289 (98% O), 290 (61% Mn), 292 (96% O), 294 (45% Mn), 323 (56% O), 324 (99% O), 331 (99% O), 340 (93% O), 343 (89% O), 343 (67% O), 344 (99% O), 345 (98% O), 353 (56% O), 362 (97% O), 372 (52% O), 395 (72% O), 396 (98% O), 401 (100% O), 411 (87% O), 423 (74% Mn), 474 (100% O), 490 (86% O), 491 (100% O), 507 (100% O), 521 (100% O), 524 (95% O), 537 (100% O), 543 (67% O), 543 (98% O), 557 (100% O), 560 (75% O), 565 (69% O), 598 (74% O), 601 (76% O), 603 (87% O), 611 (89% O), 653 (100% O), 687 (98% O), 700 (100% O). In a polar crystal these are the transverse frequencies.", "Each element's frequency in cm⁻¹, if one of its atoms moved in every primitive cell, all in step, with the other atoms held, as a root mean square over sites and directions: Tb 154, Mn 333 and O 460. The root mean square of all the frequencies at Γ, with the three acoustic ones as zero, is 392 cm⁻¹."]}, "run_times": {"this_calculation": ["Our DFT code, r²SCAN0 finite-difference Γ-point phonons with their ground state (20 atoms, 24 k-points, spin-polarised): 32 min on 32 vCPUs (AMD EPYC)."]}}